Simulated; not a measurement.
{"formula": "Y2Ru3Ga5", "space_group": "Ibam", "property": "Mössbauer parameters", "of": {"nucleus": "99Ru"}, "method": {"name": "r²SCAN", "program": "dft", "known_error": "In our tests its isomer shifts missed 11 measured ones by 0.06 mm/s on average, of a range of 1.9."}, "notes": ["The parameters are for atoms at rest. Velocities are for the γ ray of 89.4 keV. The coupling is eQVzz, for the excited level's tabulated quadrupole moment Q of +231 mb (Stone, IAEA, INDC(NDS)-0833, 2021). A site's number counts its element's sites in the structure's order.", "The hyperfine field rests on the calculated magnetic order, leaves out its orbital and dipolar parts, which can be as large, and isn't given as a value. In our tests on two oxides, with parallel spins, it was 0.9 and 2.9 times the measured one.", "The isomer shift is against Ru metal, from the density at the nucleus by a straight line that is fitted to the measured shifts of 11 sites. Four of those are complex ions, which we calculated in salts of our own choice. We haven't compared this nucleus's calculated couplings with measured ones.", "The gradients are those of the magnetic state, whose order, uneven filling of the orbitals or slight distortion can give a site a gradient or an asymmetry that the structure's symmetry forbids.", "The remaining notes are on the crystal's structure and ground state.", "r²SCAN can give a metal moments that are too large, or that the real one lacks, and can choose the wrong order."], "caution": "The crystal's structure or ground state is in some doubt; see the notes after the results.", "values": {"sites": {"Ru1": {"isomer_shift_mm_per_s": -0.36, "quadrupole_coupling_mm_per_s": 0.23, "Vzz_1e21_V_per_m2": 2.91, "asymmetry": 0.58, "Vzz_axis": "along a", "contact_hyperfine_field_T": null}, "Ru2": {"isomer_shift_mm_per_s": -0.37, "quadrupole_coupling_mm_per_s": 0.36, "Vzz_1e21_V_per_m2": 4.69, "asymmetry": 0.15, "Vzz_axis": "at 63° to its shortest bond (to Ga)", "contact_hyperfine_field_T": null}}, "mean_isomer_shift_mm_per_s": -0.36}, "structure": {"cell": {"a": 9.674, "b": 12.897, "c": 5.676}, "sites": [["Y", "8j", 0.2286, 0.3562, 0], ["Ru", "4a", 0, 0, 0.25], ["Ru", "8j", 0.0757, 0.6517, 0], ["Ga", "4b", 0.5, 0, 0.25], ["Ga", "8g", 0, 0.2006, 0.25], ["Ga", "8j", 0.1861, 0.0847, 0]], "relaxed_in": "r²SCAN", "starting_structure": "a calculated one from the Open Quantum Materials Database"}, "ground_state": {"method": "r²SCAN", "program": "dft", "energy_above_hull_meV_per_atom": 11, "magnetic_order": "ferromagnetic", "kind_of_order_is_decided_in_this_method": false}, "notes_on_the_results": {"notes": ["At Ru1 the calculation gives a contact hyperfine field of −11.4 T, counted as positive along the crystal's net spin moment.", "At Ru2 the calculation gives a contact hyperfine field of +0.1 T, counted as positive along the crystal's net spin moment.", "By Löwdin's projections, Ru1's d orbitals hold 7.38 electrons, and dxy + dx²−y² − (dxz + dyz)/2 − dz² is −0.07, with z along the axis of Vzz; Ru2's d orbitals hold 7.54 electrons, and dxy + dx²−y² − (dxz + dyz)/2 − dz² is −0.02, with z along the axis of Vzz. These counts move charge from anions to cations, so they compare only between sites with like neighbours, and to about 0.03 electron. A positive imbalance makes Vzz more positive, but uneven p orbitals, which aren't counted, often outweigh it.", "The remaining notes are on the crystal's structure and ground state.", "The magnetic order is undecided, since the lowest states are too close to rank with confidence.", "The ground state leaves out spin–orbit coupling, which is strong on Ru, and can change or remove the moments, and with them the order and any gap."]}, "run_times": {"this_property": ["r²SCAN single point with electric field gradients, 2 runs (20 atoms, spin-polarised): 79 s (288 k-points) and 2.3 min (576 k-points) on 16 vCPUs (AMD EPYC).", "r²SCAN single point (20 atoms, 324 k-points, spin-polarised): 1.8 min on 16 vCPUs (AMD EPYC).", "Together these used 86 vCPU-minutes."]}}